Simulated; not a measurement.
{"formula": "CsLiPuCl4", "space_group": "P2_1/m", "property": "magnetic ground state among collinear orders", "method": {"name": "r²SCAN+rVV10", "program": "dft", "known_error": "On compounds of Ce, Yb and the actinides in our tests, it told rightly whether a magnet has a net moment or is an antiferromagnet in 29 of 41, and gave moments to 30 of 43 that have no magnetic order."}, "notes": ["The moments are spins alone, and a site's is that within a sphere whose radius is about 0.4 of its atom's shortest bond.", "The values with spin–orbit coupling rest on a further run, with no atom moved and the spins started along c. All the others leave it out. A small change in an actinide's spin doesn't show that the coupling matters little.", "A partly filled 5f shell has several states in r²SCAN, and a calculation can end in one that is up to 0.1 eV per atom above the lowest, with another gap and another ranking of the magnetic orders. In our tests, r²SCAN put plutonium's dihalides, Pu₂Cl₅ and Pu₂Br₅ 50 to 150 meV per atom below mixtures of the metal and the trihalide. That is doubtful, since a study of the phase diagram of Pu and PuCl₃ found no lower chloride (Los Alamos report LADC-5728).", "The moments on plutonium are the spins alone, without the orbital moment, which opposes the spin and is usually as large or larger. The real moments on plutonium, and their order, may be quite different, or they may vanish. With five 5f electrons plutonium's real moment is about 1 μB at most, and with six it is zero, so a larger spin here doesn't mean a larger real moment.", "r²SCAN puts the filled 5f levels of plutonium too high and the empty ones too low, so the real gap may be much wider than r²SCAN's, as it was by 1.5 to 2 eV in our tests of three dioxides."], "caution": "Some of these results are doubtful; see the notes after them.", "structure": {"cell": {"a": 6.078, "b": 6.834, "c": 9.924, "beta": 116.05}, "sites": [["Cs", "2e", 0.185, 0.25, 0.4238], ["Li", "2e", 0.686, 0.25, 0.8003], ["Pu", "2e", 0.3262, 0.25, 0.9657], ["Cl", "2e", 0.888, 0.25, 0.6627], ["Cl", "2e", 0.919, 0.25, 0.0521], ["Cl", "4f", 0.4326, 0.5102, 0.7708]], "relaxed_in": "r²SCAN+rVV10", "starting_structure": "a calculated one from the Alexandria database"}, "values": {"magnetic_order": "ferromagnetic", "kind_of_order_is_decided_in_this_method": false, "net_moment_μB_per_formula_unit": 6.0, "magnetisation_T": 0.38, "site_moments_μB": {"Pu": 5.38}, "with_spin_orbit": {"sizes_of_spin_moments_μB": {"Pu": 5.2}, "net_spin_moment_μB_per_formula_unit": 5.87}, "without_it_on_the_same_k_points": {"sizes_of_spin_moments_μB": {"Pu": 5.38}, "net_spin_moment_μB_per_formula_unit": 6.0}, "list_of_orders": [{"order": "parallel spins", "energy_meV_per_magnetic_atom": 0}, {"order": "spins opposed in none of the Pu–Pu pairs at 3.92 Å, none at 5.50 Å, none at 6.08 Å, none at 6.83 Å and all at 8.98 Å", "energy_meV_per_magnetic_atom": 0.1}, {"order": "spins opposed in none of the Pu–Pu pairs at 3.92 Å, all at 5.50 Å, all at 6.08 Å, none at 6.83 Å and none at 8.98 Å", "energy_meV_per_magnetic_atom": 2.0}, {"order": "spins opposed in none of the Pu–Pu pairs at 3.92 Å, all at 5.50 Å, all at 6.08 Å, none at 6.83 Å and all at 8.98 Å", "energy_meV_per_magnetic_atom": 2.0}]}, "ground_state": {"method": "r²SCAN+rVV10", "program": "dft", "energy_above_hull_meV_per_atom": 28}, "notes_on_the_results": {"notes": ["By their coarse meshes of k-points, the list's energies can be several meV off.", "The magnetic order is undecided, since the lowest states are too close to rank with confidence. One of them has opposed spins and no net moment, and the values are for another. The pairs that Cl bridges at over 140° are Pu–Cl–Pu at 6.08 Å (151°).", "This is the lowest state found from 15 collinear starts. The list's distances and energies, per Pu, are from rougher runs with fewer k-points, on the structure relaxed from parallel spins. With the full k-points, and relaxed only where that promised a gain, the best other state lies 0.1 meV per Pu higher. The list leaves out further states, from +52 up."]}}